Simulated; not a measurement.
{"formula": "LaNi5", "space_group": "P6/mmm", "property": "relaxed structure and ground state", "method": {"name": "r²SCAN+D3", "program": "dft", "in_general": "The crystal is relaxed with density functional theory in a plane-wave PAW code, using r²SCAN+D3, with spin. That is r²SCAN, a meta-GGA functional, with the D3(BJ) correction for dispersion forces. DFT starts from a learned potential's guess (PET-MAD or PET-OMat) where that lies near the starting structure, and from the starting structure too where the guess goes far. A few collinear magnetic orders are tried wherever a moment survives, and the relaxation keeps the starting symmetry unless such an order lowers it. All this is at 0 K, for perfectly ordered crystals, without zero-point energy, spin–orbit coupling or a Hubbard U. D3 adds an attraction between pairs of atoms, whose strength goes by their elements and their numbers of neighbours. It is used with Becke–Johnson damping and without its three-body term. D4 has one, but its pair terms differ too, since they depend on charges and have other fitted numbers. In the binding between layers, chains or molecules, that difference outweighed the triples in about half of 38 crystals that we compared. For some elements the pairs' strength can change abruptly with the number of neighbours, which put steps of up to 75 meV per atom in the energies of their measured crystals as we scaled the cells. Such steps turned up with Cr, Mn, Fe, Co, Ni, Ge, Mo, Tc, Ru, Pd, In, Sn, W, Re, Tl and Pb, though seldom with some of them.", "caveats": ["In our tests, without D3, r²SCAN made most magnetic metals' net moments too large, a few by over half. A weak moment can be several times too large, and even a large one may not be real."]}, "notes": ["In our tests, without D3, r²SCAN made most magnetic metals' net moments too large, a few by over half. A weak moment can be several times too large, and even a large one may not be real.", "The dispersion term of r²SCAN+D3 can change abruptly with an atom's number of neighbours. As we scaled measured crystals' cells, this put steps of up to 15 meV per atom in the energies of some with Ni. We didn't check this crystal or its elements' references for such a step. One could make its cell and energy wrong."], "structure": {"cell": {"a": 4.929, "c": 3.92}, "sites": [["La", "1a", 0, 0, 0], ["Ni", "2c", "1/3", "2/3", 0], ["Ni", "3g", 0.5, 0, 0.5]], "relaxed_in": "r²SCAN+D3", "starting_structure": "a measured one from the Crystallography Open Database", "before_relaxation": {"space_group": "P6/mmm", "cell": {"a": 5.013, "c": 3.987}, "sites": [["La", "1a", 0, 0, 0], ["Ni", "2c", "1/3", "2/3", 0], ["Ni", "3g", 0.5, 0, 0.5]]}}, "values": {"volume_Å3_per_atom": 13.75, "density_g_per_cm3": 8.7, "formation_energy_eV_per_atom": -0.23, "band_gap_eV": 0.0, "magnetic_order": "ferromagnetic", "net_spin_moment_μB_per_formula_unit": 1.75, "largest_atomic_spin_moment_μB": 0.48}, "measured": ["Measured at an unlisted temperature: a = 5.013 Å and c = 3.987 Å (Kisi et al., Journal of Alloys and Compounds, 1992; COD 1000025). The relaxed volume is 5.0% smaller."], "notes_on_the_results": {"notes": ["Relaxed LaNi₅: space group P6/mmm, 6 atoms in the primitive cell, 13.75 Å³ per atom, 8.70 g/cm³", "Neighbours: La has 18 Ni (6 at 2.85 and 12 at 3.15 Å) and 2 La at 3.92 Å. Ni1 has 9 Ni (6 at 2.42 and 3 at 2.85 Å) and 3 La at 2.85 Å. Ni2 has 8 Ni (4 at 2.42 and 4 at 2.46 Å) and 4 La at 3.15 Å [icosahedron].", "Formation energy: −0.230 eV per atom, from double hcp La (space group P6_3/mmc) and ferromagnetic fcc Ni (space group Fm-3m).", "Magnetism: ferromagnetic, with a net moment of 1.75 μB per formula unit (μ₀M = 0.247 T). The moments within atomic spheres, whose radii are about 0.4 of each atom's shortest bond and so grow with it, are La −0.08, Ni1 0.38, Ni2 0.48 μB.", "This is the lowest state found from 11 collinear starts. On the structure relaxed from parallel spins, rougher runs with fewer k-points give the states these energies in meV per Ni, by the share of pairs that are opposed: parallel, 0; 1/3 of Ni1–Ni1 at 2.85 Å and none of Ni2–Ni2 at 3.92 Å (0.3 μB on only 4/5 of the Ni), +25; all of Ni2–Ni2 at 3.92 Å (0.3 μB on only 3/5 of the Ni), +26. With each relaxed and with the full k-points, the best other state lies 24 meV per Ni higher. The list leaves out the state without moments, which lies at +28.", "Band gap (r²SCAN+D3): none, so it is a metal. The density of states at the Fermi level, averaged over about 0.1 eV, is 0.68 per eV per atom. Its spin polarisation is 56%, in favour of the minority spin."]}, "run_times": {"this_calculation": ["r²SCAN+D3 single point, 10 runs: from 4 s (6 atoms, 441 k-points, light settings) to 44 s (12 atoms, 245 k-points, spin-polarised, light settings) on 4 vCPUs (AMD EPYC), summing to 2.8 min.", "r²SCAN+D3 single point, 2 runs (12 atoms, spin-polarised, light settings): 13 s (240 k-points) and 31 s (245 k-points) on 16 vCPUs.", "r²SCAN+D3 relaxation (6 atoms, 640 k-points, spin-polarised, 6 steps): 10 s on 16 vCPUs (Intel Xeon).", "r²SCAN+D3 single point, 4 runs (6 atoms, 441 k-points, spin-polarised, light settings): 14 to 44 s each on 4 vCPUs (AMD EPYC), summing to 2.0 min.", "r²SCAN+D3 single point (12 atoms, 504 k-points, spin-polarised): 35 s on 16 vCPUs (Intel Xeon).", "r²SCAN+D3 relaxation (12 atoms, 504 k-points, spin-polarised, 5 steps): 2.3 min on 16 vCPUs (Intel Xeon).", "r²SCAN+D3 single point with band energies (6 atoms, 1,300 k-points, bands at 213 k-points, spin-polarised): 7 s on 16 vCPUs (AMD EPYC).", "s-dftd3, D3 dispersion energies at several volumes (6 atoms): 1 s on 4 vCPUs (Intel Xeon).", "Together these used 81 vCPU-minutes."]}}